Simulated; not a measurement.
{"subject": "Diffusion of one Co adatom on Cu(110)", "series": ["Adatoms on Cu(110), in which the adatom changes", "Co adatoms on metals' fcc (110) faces, in which the substrate's metal changes"], "substrate": "The cell has Cu₈₄ and one adatom, in 10.07 × 10.68 Å at 90°, and is 23.1 Å high. It was cut from the fcc crystal (a = 3.561 Å in r²SCAN+rVV10), with close-packed rows along x, and its lowest 36 atoms are held. The clean slab was relaxed in each semilocal method, also from one random shake, which found nothing lower by over 0.02 eV. No other reconstruction was tried, whatever the real face does.", "method": {"r²SCAN+rVV10": "Plane-wave PAW in the DFT code, with a cutoff of 510 eV (the middle of a smooth one), 3 × 3 k-points centred on Γ, Gaussian smearing of 0.15 eV extrapolated to zero, and a dipole correction. Spin is collinear, with a free moment. Each site and saddle is converged to 0.03 eV/Å on DFT's own forces, and each saddle's DFT curvature along its path is negative or nearly zero, unless a doubt says otherwise. Forces had an SCF tolerance of 1e-6 eV an atom, which is looser than the default. Each energy had the default, and the program's search for lower electronic states.", "PBEsol": "Converged in the same way at its own lattice constant (+0.1%), with a cutoff of 420 eV. r²SCAN+rVV10's points didn't give its barriers, so it had a search of its own, from those paths.", "RPBE": "Converged in the same way at its own lattice constant (+3.2%), with a cutoff of 420 eV. r²SCAN+rVV10's points didn't give its barriers, so it had a search of its own, from those paths.", "search": "The learned potential PET-OMat-S v1.0.0, corrected to this case's 21 r²SCAN+rVV10 points, proposed the structures. From 7 unlike places it found 2 sites and traced 4 paths between sites, and 2 exchanges with one surface atom, of which DFT followed the lowest if it came within about 0.6 eV of the hops. Every energy here is DFT's, but which sites a saddle joins, and the stability of each point in other directions, rest on that corrected potential.", "left_out": "The energies have no zero-point or thermal part, and no spin–orbit coupling. The cell is neutral, and the surface has no defects but those named."}, "known_errors": ["Against 87 measured barriers on flat faces, mostly of metals, r²SCAN+rVV10's median error is 26% (0.08 eV), more often too high than too low, which misses our mark of 20%. Between cases that share an adatom or a substrate and differ by over 0.1 eV, it has the right order in 169 of 186 pairs, with a mean error of 47% of the mean difference. The measurements have errors too, and those of different laboratories sometimes differ severalfold. On the 67 that all three have, the median errors are 25% in r²SCAN+rVV10, 26% in PBEsol and 19% in RPBE.", "Against 26 measured adsorption energies of metal atoms, nearly all on metals, r²SCAN+rVV10's median error is 26% (0.53 eV; always guessing the measured median gives 15%), and it binds too strongly in 21. That misses our mark of 10%.", "A harder search from other starts, begun on another potential, was made for 24 random cases of this sort. It changed none of 31 barriers by over 0.03 eV, and 2 more had a value in only one of the searches. Rearranged structures are only met by chance, and it met one over 0.1 eV below the usual search's lowest in 1 of those cases. In one its lowest site was 1.6 eV (20%) higher.", "In 15 random cases on flat metals, two more layers with a finer k-mesh and more vacuum changed barriers by a mean of 0.01 eV (2% of their mean size) and at most 0.03 eV, and adsorption energies by a mean of 0.04 eV (1% or less of their mean size) and at most 0.14 eV. In 1 case the larger cell gave no barrier. In one more the two cells' lowest sites were unlike structures, 2.8 eV apart.", "In 11 random cases on flat metals, a wider cell changed barriers by a mean of 0.01 eV (3% of their mean size) and at most 0.07 eV, and adsorption energies by a mean of 0.04 eV (1% of their mean size) and at most 0.11 eV. In one more the two cells' lowest sites were unlike structures, 1.1 eV apart."], "meanings": "An adsorption energy is from the clean slab and the free atom, and is negative where the atom binds. A barrier for hopping is the highest saddle on the lowest route that was found from the adatom's lowest site to a copy of it, less that site's energy. A structure counts as rearranged, and not as a site, if an atom of the slab has left its place, or if the adatom lies over 2 Å below where it would touch the slab from above (by covalent radii). In an exchange the adatom takes a surface atom's place, and that atom becomes the adatom. Its barrier also counts from the lowest site.", "doubts": ["Some of these results are doubtful; see the notes after them."], "energies_eV": {"barrier for hopping, in the easiest direction": {"r²SCAN+rVV10": 0.352, "PBEsol": 0.36}, "barrier for hopping, in any other direction": {"r²SCAN+rVV10": 1.486, "PBEsol": 1.707, "RPBE": 1.298}, "barrier for exchange with a surface atom": {"r²SCAN+rVV10": 0.358, "PBEsol": 0.37, "RPBE": 0.3}, "adsorption energy": {"r²SCAN+rVV10": -3.781, "PBEsol": -4.135, "RPBE": -2.979}}, "agreement_between_methods": ["The barrier for hopping spans 0.040 eV among these 3 methods, or 12% of their mean size.", "The adsorption energy spans 1.156 eV among these 3 methods, or 32% of their mean size.", "Of the easiest hop and exchange, exchange is lower in RPBE, while the two lie within 0.02 eV in r²SCAN+rVV10 and PBEsol.", "They agree on the sign of each energy that more than one of them gives."], "rates_per_second": {"about": "At 25, 100, 250 and 400 °C, for crossing one copy of that saddle from the site that its barrier counts from, by transition-state theory with no tunnelling or recrossing. Every method takes r²SCAN+rVV10's prefactors, which treat the adatom alone, on a held slab, as a quantum harmonic oscillator. The prefactors haven't been checked against measurements, and an error of 0.1 eV in a barrier changes a rate 49-fold at 25 °C and 5.6-fold at 400 °C.", "hopping, in the easiest direction": {"prefactor": "4.3e12, 4.3e12, 4.3e12, 4.2e12 (assumed to be that for hopping in any other direction, so these rates may be tenfold off or more)", "r²SCAN+rVV10": "4.9e6, 7.6e7, 1.7e9, 9.8e9", "PBEsol": "3.6e6, 5.9e7, 1.4e9, 8.6e9", "RPBE": "1.7e7, 2.0e8, 3.5e9, 1.7e10", "fastest_over_slowest": "4.7, 3.5, 2.4, 2"}, "hopping, in any other direction": {"prefactor": "4.3e12, 4.3e12, 4.3e12, 4.2e12 (from vibrations of 2.8, 5.1 and 5.8 THz at the site, and 3.6 and 5.5 THz across the saddle)", "r²SCAN+rVV10": "3.3e-13, 3.7e-8, 2.1e-2, 3.2e1", "PBEsol": "6.1e-17, 3.8e-11, 1.5e-4, 7.0e-1", "RPBE": "5.0e-10, 1.3e-5, 1.3e0, 8.1e2", "fastest_over_slowest": "8.2e6, 3.3e5, 8.7e3, 1.2e3"}, "exchange with a surface atom": {"prefactor": "4.3e12, 4.3e12, 4.3e12, 4.2e12 (assumed to be that for hopping in any other direction, so these rates may be tenfold off or more)", "r²SCAN+rVV10": "3.8e6, 6.3e7, 1.5e9, 8.9e9", "PBEsol": "2.4e6, 4.3e7, 1.2e9, 7.2e9", "RPBE": "3.7e7, 3.8e8, 5.5e9, 2.4e10", "fastest_over_slowest": "15, 8.8, 4.7, 3.3"}}, "routes_in_r²SCAN+rVV10": {"barrier for hopping, in the easiest direction": "The route runs along the close-packed rows. On the corrected potential the route has 2 moves, of 1.5 and 1.5 Å, and advances by (-2.5, 0.0) Å.", "barrier for hopping, in any other direction": "The route runs across the close-packed rows. On the corrected potential the route has 3 moves, of 1.5, 2.4 and 1.5 Å, and advances by (0.0, -3.6) Å.", "barrier for exchange with a surface atom": "On the corrected potential the Cu atom that is pushed out ends 4.4 Å from where the adatom was, across the close-packed rows."}, "sites_and_saddles_in_r²SCAN+rVV10": {"lowest site": {"place": "a hollow of the trough", "nearest_neighbours_A": "1 Cu at 2.34, 4 Cu at 2.46", "height_over_the_clean_slab's_outermost_atom_A": 1.11, "most_displaced_atom_of_the_slab": "Cu, by 0.09 Å", "adatom's_Bader_charge_e": 0.16, "adatom's_Hirshfeld_moment_muB": 2.05, "cell's_moment_muB": 2.08, "change_in_the_work_function_eV": -0.13, "atoms_around_the_adatom_A": "Co 0.00 0.00 0.00; Cu 0.00 0.00 -2.34; Cu -1.26 -1.82 -1.08; Cu -1.26 1.82 -1.08; Cu 1.26 -1.82 -1.08; Cu 1.26 1.82 -1.08; Cu -2.51 0.00 -2.21; Cu 2.52 0.00 -2.21; Cu -1.26 -1.79 -3.55; Cu -1.26 1.79 -3.55; Cu 1.27 -1.79 -3.55; Cu 1.27 1.79 -3.55"}, "saddle of the hop in the easiest direction": {"energy_over_the_lowest_site_eV": 0.352, "nearest_neighbours_A": "1 Cu at 2.34, 1 Cu at 2.37, 1 Cu at 2.42, 1 Cu at 2.52, 1 Cu at 2.58", "height_over_the_clean_slab's_outermost_atom_A": 0.86, "most_displaced_atom_of_the_slab": "Cu, by 0.99 Å, with its neighbours 1 Cu at 2.34, 1 Cu at 2.36, 1 Co at 2.37, 1 Cu at 2.55, 1 Cu at 2.59, 1 Cu at 2.66 Å", "adatom's_Bader_charge_e": 0.16, "adatom's_Hirshfeld_moment_muB": 2.07, "cell's_moment_muB": 2.05, "change_in_the_work_function_eV": -0.07, "adatom's_rough_share_of_the_motion_along_the_path": 0.5, "atoms_around_the_adatom_A": "Co 0.00 0.00 0.00; Cu 0.93 0.39 -2.11; Cu -0.40 -2.30 -0.39; Cu -0.37 2.24 -0.85; Cu -1.57 0.34 -1.94; Cu 2.00 -1.41 -0.82; Cu 2.12 2.09 -0.83; Cu -2.77 -1.47 -0.82; Cu -0.35 -1.44 -3.24; Cu -2.86 2.14 -0.84; Cu -0.36 2.16 -3.30; Cu 3.42 0.33 -1.98; Cu 0.94 -3.25 -2.08; Cu 2.17 -1.43 -3.30"}, "saddle of the hop in another direction": {"energy_over_the_lowest_site_eV": 1.486, "place": "a short bridge, on a row", "nearest_neighbours_A": "2 Cu at 2.33", "height_over_the_clean_slab's_outermost_atom_A": 1.92, "most_displaced_atom_of_the_slab": "Cu, by 0.04 Å", "adatom's_Bader_charge_e": 0.14, "adatom's_Hirshfeld_moment_muB": 2.26, "cell's_moment_muB": 2.39, "change_in_the_work_function_eV": -0.31, "adatom's_rough_share_of_the_motion_along_the_path": 0.96, "atoms_around_the_adatom_A": "Co 0.00 0.00 0.00; Cu -1.30 0.00 -1.93; Cu 1.30 0.00 -1.93; Cu 0.00 -1.78 -3.05; Cu 0.00 1.78 -3.05; Cu -1.26 -3.55 -1.91; Cu -1.26 3.55 -1.91; Cu 1.26 -3.55 -1.91; Cu 1.26 3.56 -1.91; Cu -3.78 0.00 -1.91; Cu 3.79 0.00 -1.91"}, "saddle of the exchange": {"energy_over_the_lowest_site_eV": 0.358, "nearest_neighbours_A": "1 Cu at 2.34, 1 Cu at 2.35, 1 Cu at 2.36, 1 Cu at 2.57, 1 Cu at 2.60, 1 Cu at 2.64", "height_over_the_clean_slab's_outermost_atom_A": 0.45, "most_displaced_atom_of_the_slab": "Cu, by 1.67 Å, with its neighbours 1 Cu at 2.32, 1 Co at 2.35, 1 Cu at 2.40, 1 Cu at 2.48, 1 Cu at 2.61 Å", "adatom's_Bader_charge_e": 0.17, "adatom's_Hirshfeld_moment_muB": 2.02, "cell's_moment_muB": 2.05, "change_in_the_work_function_eV": -0.04, "adatom's_rough_share_of_the_motion_along_the_path": 0.34, "atoms_around_the_adatom_A": "Co 0.00 0.00 0.00; Cu 1.30 0.95 -1.70; Cu -0.34 -2.30 0.37; Cu -1.36 0.95 -1.68; Cu 2.40 -0.84 -0.41; Cu -2.40 -0.90 -0.41; Cu -0.03 2.60 -0.45; Cu -0.04 -0.86 -2.81; Cu 1.19 -2.65 -1.54; Cu -1.32 -2.70 -1.70; Cu 2.50 2.66 -0.45; Cu -2.56 2.67 -0.44; Cu 2.48 -0.89 -2.88; Cu -2.57 -0.88 -2.89; Cu -0.04 2.70 -2.92; Cu 3.76 0.88 -1.58"}, "end of the exchange": {"nearest_neighbours_A": "1 Cu at 2.46, 2 Cu at 2.48, 2 Cu at 2.51, 2 Cu at 2.53, 1 Cu at 2.56", "height_over_the_clean_slab's_outermost_atom_A": 0.08, "most_displaced_atom_of_the_slab": "Cu, by 2.47 Å, with its neighbours 1 Cu at 2.33, 1 Cu at 2.44, 2 Cu at 2.45, 1 Co at 2.46 Å", "place": "in the place of the atom that it pushed out", "adatom's_Bader_charge_e": 0.2, "adatom's_Hirshfeld_moment_muB": 1.99, "cell's_moment_muB": 2.09, "change_in_the_work_function_eV": -0.08, "atoms_around_the_adatom_A": "Co 0.00 0.00 0.00; Cu -1.29 -1.82 1.03; Cu -1.26 1.75 -1.22; Cu 1.27 1.75 -1.23; Cu 1.26 -1.81 -1.19; Cu 0.01 -0.02 -2.51; Cu -2.53 -0.01 -0.06; Cu 2.53 -0.02 -0.08; Cu -1.26 -1.81 -1.30; Cu 0.00 3.52 -0.08; Cu 2.52 -0.04 -2.51; Cu -2.52 -0.02 -2.52; Cu -0.01 -3.61 -0.05"}, "other site 1": {"energy_over_the_lowest_site_eV": 0.312, "nearest_neighbours_A": "1 Cu at 2.35, 1 Cu at 2.37, 1 Cu at 2.38, 1 Cu at 2.50, 1 Cu at 2.66, 1 Cu at 2.67", "height_over_the_clean_slab's_outermost_atom_A": 0.67, "most_displaced_atom_of_the_slab": "Cu, by 1.34 Å, with its neighbours 1 Co at 2.35, 2 Cu at 2.36, 1 Cu at 2.48, 2 Cu at 2.65 Å", "adatom's_Bader_charge_e": 0.17, "adatom's_Hirshfeld_moment_muB": 2.02, "cell's_moment_muB": 2.0, "change_in_the_work_function_eV": -0.04, "atoms_around_the_adatom_A": "Co 0.00 0.00 0.00; Cu 0.00 -2.35 -0.02; Cu 1.28 0.65 -1.89; Cu -1.29 0.65 -1.89; Cu 0.00 2.41 -0.67; Cu 2.30 -1.18 -0.62; Cu -2.31 -1.18 -0.62; Cu 0.00 -1.17 -3.05; Cu 2.51 2.37 -0.66; Cu -2.52 2.37 -0.66; Cu 1.28 -3.01 -1.89; Cu -1.28 -3.01 -1.89; Cu 0.00 2.41 -3.14; Cu 2.51 -1.18 -3.10; Cu -2.52 -1.18 -3.10"}}, "in_the_other_searches": {"PBEsol": {"lowest site": {"place": "a hollow of the trough", "nearest_neighbours_A": "1 Cu at 2.31, 2 Cu at 2.41, 2 Cu at 2.42", "size_of_the_adatom's_moment_muB": 1.9}, "saddle of the easiest hop": {"place": "a long bridge, in the trough", "nearest_neighbours_A": "1 Cu at 2.27, 1 Cu at 2.28, 2 Cu at 2.43", "size_of_the_adatom's_moment_muB": 1.92}}, "RPBE": {"lowest site": {"place": "a hollow of the trough", "nearest_neighbours_A": "1 Cu at 2.39, 4 Cu at 2.51", "size_of_the_adatom's_moment_muB": 2.0}, "saddle of the easiest hop": {"place": "a long bridge, in the trough", "nearest_neighbours_A": "2 Cu at 2.36, 1 Cu at 2.52, 1 Cu at 2.53", "size_of_the_adatom's_moment_muB": 2.02}}}, "clean_surface": {"work_function_eV": {"r²SCAN+rVV10": 4.44, "PBEsol": 4.48, "RPBE": 4.18}, "top_layer's_d_band_centre_from_the_Fermi_level_eV": {"r²SCAN+rVV10": {"Cu": -2.43}}}, "free_atom": {"moment_muB": {"r²SCAN+rVV10": 3.0, "PBEsol": 3.0, "RPBE": 3.0}}, "notes_on_the_results": {"doubts": ["The search met a structure in which the atom has gone beneath the surface, or displaced or reacted with its atoms, and which is 0.12 eV lower in RPBE. So any barriers are those of a metastable adatom, and the barrier to that structure, which wasn't calculated, may be lower."]}, "run_times": ["r²SCAN+rVV10 relaxation of a bulk metal in the DFT code (1 atoms): 8 s on 8 vCPUs (AMD EPYC).", "r²SCAN+rVV10 relaxation of a clean slab (84 atoms): 425 s on 16 vCPUs (AMD EPYC).", "search for sites and paths on the learned potential PET-OMat-S v1.0.0 (85 atoms): 118 s on 8 vCPUs (AMD EPYC).", "r²SCAN+rVV10 single points that steer the search in the DFT code, 4 runs (85 atoms): 454 to 1,428 s each on 16 vCPUs (AMD EPYC, Intel Xeon, Intel Xeon 6975P-C).", "search for sites and paths on the learned potential PET-OMat-S v1.0.0, corrected to the DFT points so far, 13 runs (85 atoms): 119 to 305 s each on 8 vCPUs (AMD EPYC, Intel Xeon).", "r²SCAN+rVV10 points that settle a minimum, and its search for lower states, in the DFT code, 3 runs (85 atoms): 1,449 to 1,930 s each on 16 vCPUs (AMD EPYC 9755, Intel Xeon, Intel Xeon 6975P-C).", "r²SCAN+rVV10 points that settle a saddle, and its search for lower states, in the DFT code, 3 runs (85 atoms): 1,459 to 2,703 s each on 16 vCPUs (AMD EPYC, Intel Xeon).", "r²SCAN+rVV10 single point of a clean slab, with the search for lower states, in the DFT code (84 atoms): 486 s on 16 vCPUs (AMD EPYC).", "r²SCAN+rVV10 states of a free atom in the DFT code (1 atoms): 152 s on 8 vCPUs (AMD EPYC).", "r²SCAN+rVV10 single points for the adatom's vibrations in the DFT code, 2 runs (85 atoms): 1,794 to 2,080 s each on 16 vCPUs (Intel Xeon).", "PBEsol relaxation of a bulk metal in the DFT code (1 atoms): 7 s on 8 vCPUs (AMD EPYC).", "PBEsol relaxation of a clean slab, 2 runs (84 atoms): 30 to 245 s each on 16 vCPUs (AMD EPYC).", "PBEsol single point of a clean slab, with the search for lower states, in the DFT code (84 atoms): 241 s on 16 vCPUs (AMD EPYC).", "PBEsol states of a free atom in the DFT code (1 atoms): 26 s on 8 vCPUs (AMD EPYC).", "PBEsol points that settle a minimum, and its search for lower states, in the DFT code (85 atoms): 1,031 s on 16 vCPUs (Intel Xeon Platinum 8488C).", "PBEsol points that settle a saddle, and its search for lower states, in the DFT code, 3 runs (85 atoms): 1,221 to 3,117 s each on 16 vCPUs (Intel Xeon, Intel Xeon 6975P-C).", "RPBE relaxation of a bulk metal in the DFT code (1 atoms): 6 s on 8 vCPUs (AMD EPYC).", "RPBE relaxation of a clean slab, 2 runs (84 atoms): 29 to 254 s each on 16 vCPUs (AMD EPYC).", "RPBE single point of a clean slab, with the search for lower states, in the DFT code (84 atoms): 245 s on 16 vCPUs (AMD EPYC).", "RPBE states of a free atom in the DFT code (1 atoms): 30 s on 8 vCPUs (AMD EPYC).", "RPBE points that settle a minimum, and its search for lower states, in the DFT code (85 atoms): 1,009 s on 16 vCPUs (Intel Xeon).", "RPBE points that settle a saddle, and its search for lower states, in the DFT code, 3 runs (85 atoms): 996 to 1,417 s each on 16 vCPUs (AMD EPYC, Intel Xeon, Intel Xeon 6975P-C).", "PBEsol single points that steer the search in the DFT code, 2 runs (85 atoms): 22 to 32 s each on one H100.", "PBEsol points that settle a minimum, and its search for lower states, in the DFT code (85 atoms): 55 s on one H100.", "PBEsol points that settle a saddle, and its search for lower states, in the DFT code (85 atoms): 46 s on one H100.", "RPBE single points that steer the search in the DFT code, 3 runs (85 atoms): 13 to 26 s each on one H100.", "RPBE points that settle a minimum, and its search for lower states, in the DFT code (85 atoms): 50 s on one H100.", "RPBE points that settle a saddle, and its search for lower states, in the DFT code (85 atoms): 53 s on one H100."]}